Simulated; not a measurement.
{"formula": "ZnBiP14", "space_group": "Pnma", "property": "electric field gradients and quadrupole couplings", "method": {"name": "r²SCAN", "program": "dft", "known_error": "In our tests on 74 crystals, 83 quadrupole couplings of various elements lay typically 10% from the measured ones, and within 25% four times in five, though small ones can be far off."}, "notes": ["The gradients are for atoms at rest. Vzz is the tensor's principal value of largest size. A coupling is the size of eQVzz/h, for the isotope's tabulated quadrupole moment Q (Stone, IAEA, INDC(NDS)-0833, 2021, and for Bi arXiv:2503.19488). A site's number counts its element's sites in the structure's order. The gradients are calculated with harder PAW data than usual, which can change the gradients at elements other than Bi by about a tenth.", "Spin–orbit coupling is left out, which can move the gradients at and beside Bi. In our tests it moved some heavy elements' by next to nothing, and Bi's in Bi₂Se₃ by over half."], "caution": "Some of these results are doubtful; see the notes after them.", "values": {"sites": {"Zn": {"Vzz_1e21_V_per_m2": -2.98, "asymmetry": 0.89, "isotope": "67Zn", "quadrupole_coupling_size_MHz": 8.79, "highest_NQR_line_MHz": 2.37}, "Bi": {"Vzz_1e21_V_per_m2": 63.1, "asymmetry": 0.2, "Vzz_axis": "along b", "isotope": "209Bi", "quadrupole_coupling_size_MHz": 644, "highest_NQR_line_MHz": 107}, "P1": {"Vzz_1e21_V_per_m2": -6.29, "asymmetry": 0.11}, "P2": {"Vzz_1e21_V_per_m2": -9.33, "asymmetry": 0.32}, "P3": {"Vzz_1e21_V_per_m2": -5.08, "asymmetry": 0.94}, "P4": {"Vzz_1e21_V_per_m2": -9.24, "asymmetry": 0.24}, "P5": {"Vzz_1e21_V_per_m2": -8.16, "asymmetry": 0.33}, "P6": {"Vzz_1e21_V_per_m2": -8.45, "asymmetry": 0.37}, "P7": {"Vzz_1e21_V_per_m2": -8.0, "asymmetry": 0.28}, "P8": {"Vzz_1e21_V_per_m2": 7.92, "asymmetry": 0.7}, "P9": {"Vzz_1e21_V_per_m2": -9.4, "asymmetry": 0.23}}}, "structure": {"cell": {"a": 12.903, "b": 9.738, "c": 10.823}, "sites": [["Zn", "4c", 0.1751, 0.25, 0.0049], ["Bi", "4c", 0.3433, 0.25, 0.4216], ["P", "4c", 0.0369, 0.25, 0.1629], ["P", "4c", 0.0921, 0.25, 0.6091], ["P", "4c", 0.3173, 0.25, 0.1509], ["P", "4c", 0.4466, 0.25, 0.7772], ["P", "8d", 0.0303, 0.5767, 0.1482], ["P", "8d", 0.0606, 0.0803, 0.2938], ["P", "8d", 0.0861, 0.5793, 0.5875], ["P", "8d", 0.1382, 0.0519, 0.876], ["P", "8d", 0.1839, 0.0772, 0.6808]], "relaxed_in": "r²SCAN", "starting_structure": "a guess, made by putting other elements into another crystal's structure, and relaxing or resizing it with learned potentials"}, "ground_state": {"method": "r²SCAN", "program": "dft", "energy_above_hull_meV_per_atom": 32, "magnetic_order": "none"}, "notes_on_the_results": {"notes": ["By Löwdin's projections, Bi's p orbital along the axis of Vzz holds 0.74 electrons, and the two across it 0.96 each on average. These counts move charge from anions to cations, so they compare only between sites with like neighbours, and to about 0.03 electron. In our tests such counts followed large changes of a gradient, but not always those of about 10%.", "At Zn, P1, P2, P3, P4, P5, P6, P7, P8 and P9, a coarser mesh of k-points may change the gradient by up to a quarter, or by 0.04 × 10²¹ V/m² where it is small.", "Where the asymmetry is near 1, Vzz's sign and axis say little.", "The remaining notes are on the crystal's structure and ground state.", "The ground state's Fermi level lies about 0.4 eV above a gap of about 1.2 eV, with 4 electrons between them for every 64 atoms."]}, "run_times": {"this_property": ["r²SCAN single point with electric field gradients, 2 runs (64 atoms, 800 eV cutoff): 2.1 min (54 k-points) and 3.2 min (72 k-points) on 16 vCPUs (AMD EPYC).", "r²SCAN single point (64 atoms, 72 k-points): 88 s on 16 vCPUs (AMD EPYC).", "Together these used 1.8 vCPU-hours."]}}